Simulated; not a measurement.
{"formula": "Ag2ZnSnTeS3", "space_group": "Cm", "property": "Seebeck coefficient against doping and temperature", "of": {"carriers": "holes"}, "method": {"name": "Boltzmann equation at a constant relaxation time, on r²SCAN's bands with spin–orbit coupling and without rVV10", "program": "The DFT code and BoltzTraP2 26.3.1", "known_error": "In our tests on 18 doped crystals with gaps under 1 eV in r²SCAN, it missed 76 measured coefficients by 24 μV/K in the median, and nine in ten by under 100."}, "notes": ["The undoped values hang on the gap, and the coefficient above all on the assumption that electrons and holes have the same relaxation time. At 300 K they hold only for a perfect crystal, since a real one's defects can outnumber so few carriers.", "Each mass is that of one parabolic band with as many holes and the same conductivity or Seebeck coefficient. Those are of the holes alone, and count the undoped crystal's own among them.", "While one sign of carrier conducts, the coefficient depends on how the relaxation time changes with energy, and not on its length. The second set of values has scattering in proportion to the density of states, which in doped crystals missed measurements by more, nearly always falling short, and sometimes had the wrong sign.", "The highest power factor is sought among the dopings of 10¹⁷ to 10²¹ per cm³ that give the coefficient the carriers' own sign, and leave the Fermi level within 0.5 eV of the gap.", "Doping only moves the Fermi level in the static crystal's bands, which is crude at 10²¹ per cm³. Phonon drag and polarons are left out, and whether the crystal can be so doped or so heated isn't calculated.", "The remaining notes are on the crystal's structure and ground state.", "r²SCAN+rVV10 puts Cu's and Ag's filled d levels too high, so such a compound's gap is typically 0.6 to 1.1 eV too narrow, and can close."], "caution": "Some of these results are doubtful; see the notes after them.", "structure": {"cell": {"a": 8.11, "b": 7.781, "c": 7.404, "beta": 123.28}, "sites": [["Ag", "4b", 0, 0.2048, 0], ["Zn", "2a", 0.4929, 0, 0.458], ["Sn", "2a", 0.9841, 0, 0.4739], ["Te", "2a", 0.3864, 0, 0.7382], ["S", "2a", 0.8362, 0, 0.6823], ["S", "4b", 0.372, 0.2468, 0.2395]], "relaxed_in": "r²SCAN+rVV10", "starting_structure": "a calculated one from the Open Quantum Materials Database"}, "values": {"net_doping_per_cm3": [1e+18, 1e+19, 1e+20, 1e+21], "seebeck_coefficient_microvolt_per_K": {"300 K": [618, 422, 231, 73], "600 K": [-51, 434, 305, 116], "900 K": [-99, 49, 318, 142]}, "seebeck_coefficient_with_scattering_by_density_of_states_microvolt_per_K": {"300 K": [467, 359, 175, 68], "600 K": [-289, -307, 221, 107], "900 K": [-171, -209, -126, 124]}, "seebeck_coefficient_by_axis_microvolt_per_K": {"best conducting": {"300 K": [622, 425, 235, 75], "600 K": [183, 477, 308, 118], "900 K": [68, 246, 333, 144]}, "second": {"300 K": [592, 397, 205, 48], "600 K": [-337, 299, 270, 83], "900 K": [-251, -266, 242, 112]}, "third": {"300 K": [602, 438, 247, 87], "600 K": [-239, -141, 304, 129], "900 K": [-208, -170, 62, 188]}}, "conductivity_over_relaxation_time_1e18_per_ohm_m_s": {"300 K": [0.036, 0.36, 3.5, 29], "600 K": [0.17, 0.33, 3.0, 26], "900 K": [1.0, 0.85, 2.7, 24]}, "conductivity_over_relaxation_time_by_axis_1e18_per_ohm_m_s": {"best conducting": {"300 K": [0.093, 0.93, 9.0, 78], "600 K": [0.27, 0.84, 8.0, 72], "900 K": [1.4, 1.5, 7.3, 66]}, "second": {"300 K": [0.013, 0.13, 1.2, 7.1], "600 K": [0.14, 0.11, 0.84, 5.9], "900 K": [0.96, 0.58, 0.7, 4.9]}, "third": {"300 K": [0.0014, 0.014, 0.14, 1.4], "600 K": [0.12, 0.039, 0.14, 1.3], "900 K": [0.73, 0.49, 0.22, 1.3]}}, "undoped_seebeck_coefficient_microvolt_per_K": {"300 K": -354, "600 K": -163, "900 K": -111}, "undoped_seebeck_coefficient_with_scattering_by_density_of_states_microvolt_per_K": {"300 K": -563, "600 K": -258, "900 K": -166}, "undoped_seebeck_coefficient_by_axis_microvolt_per_K": {"best conducting": {"300 K": -90, "600 K": 14, "900 K": 46}, "second": {"300 K": -603, "600 K": -318, "900 K": -247}, "third": {"300 K": -493, "600 K": -268, "900 K": -209}}, "undoped_conductivity_over_relaxation_time_1e18_per_ohm_m_s": {"300 K": 0.0026, "600 K": 0.22, "900 K": 1.0}, "undoped_conductivity_over_relaxation_time_by_axis_1e18_per_ohm_m_s": {"best conducting": {"300 K": 0.0034, "600 K": 0.28, "900 K": 1.4}, "second": {"300 K": 0.0025, "600 K": 0.21, "900 K": 1.0}, "third": {"300 K": 0.002, "600 K": 0.16, "900 K": 0.77}}, "undoped_carriers_of_each_sign_per_cm3": {"300 K": 1.2e+16, "600 K": 1.1e+18, "900 K": 6.8e+18}, "fermi_level_below_the_valence_band_top_eV": {"300 K": [-0.12, -0.06, 0.01, 0.12], "600 K": [-0.27, -0.18, -0.06, 0.11], "900 K": [-0.34, -0.29, -0.13, 0.08]}, "conductivity_mass_in_electron_masses": {"300 K": [0.79, 0.79, 0.81, 0.98], "600 K": [0.93, 0.93, 0.95, 1.1], "900 K": [1.1, 1.1, 1.1, 1.2]}, "seebeck_mass_in_electron_masses": {"300 K": [2.7, 2.7, 2.7, 2.5], "600 K": [2.5, 2.5, 2.5, 2.2], "900 K": [2.2, 2.2, 2.2, 1.9]}, "highest_power_factor_over_relaxation_time_1e10_W_per_m_K2_s": {"300 K": 22, "600 K": 41, "900 K": 52}, "doping_at_that_power_factor_per_cm3": {"300 K": 3e+20, "600 K": 5e+20, "900 K": 6e+20}, "seebeck_coefficient_at_that_power_factor_microvolt_per_K": {"300 K": 145, "600 K": 175, "900 K": 181}, "gap_of_these_bands_eV": 0.36}, "ground_state": {"method": "r²SCAN+rVV10", "program": "dft", "energy_above_hull_meV_per_atom": 80, "magnetic_order": "none"}, "notes_on_the_results": {"notes": ["The undoped crystal's own electrons and holes change the coefficient by 10 μV/K or more up to 10¹⁹ per cm³ at 600 K and up to 10²⁰ at 900 K, and the second set's often at heavier doping and lower temperature too. Those values, of which some even have their sign reversed, hang on the gap, and on giving electrons and holes the same relaxation time. r²SCAN usually makes a gap too narrow. HSE06 gives these bands a gap of 0.89 eV.", "The bands have a gap of 0.36 eV, against a gap of 0.36 eV without spin–orbit coupling.", "Within 0.3 eV of their top, the valence bands have maxima at Γ (one valley).", "The sums count the calculated bands' states within 1.2 eV of the band edges, with BoltzTraP2's limit on the Fermi function's argument (fd._FD_XMAX) set to 60. For the second set, our script finds the mean squared velocity at each energy in bins of 0.005 meV, on up to eight randomly shifted k-meshes.", "BoltzTraP2 interpolated the bands from 507 k-points that symmetry leaves distinct, and misses further points near the edges by about 1 meV. As a check, the sums were repeated with those further points in the interpolation, with other random shifts. That changes the given tables of Seebeck coefficients and conductivities by 6% or less, with a coefficient's size taken as at least 86 μV/K and at most 500.", "The values without an axis are for grains of all orientations side by side. In so low a symmetry the axes are the conductivity's principal ones, which are found anew at each doping and temperature. It can conduct under 5% as well along the third as it does at best, so the coefficient there is of little use, and a few carriers of the other sign can set it."]}, "run_times": {"this_property": ["r²SCAN single point, 2 runs (8 atoms): 9 s (45 k-points) and 18 s (180 k-points) on 4 vCPUs (AMD EPYC).", "r²SCAN single point with band energies (8 atoms, 128 k-points, bands at 172 k-points): 12 s on 16 vCPUs (AMD EPYC).", "r²SCAN single point with band energies (8 atoms, 128 k-points, bands at 15 k-points): 18 s on 4 vCPUs (AMD EPYC).", "r²SCAN+SOC single point with band energies, 4 runs (8 atoms, 100 k-points): from 21 s (bands at 56 k-points) to 52 s (bands at 258 k-points) on 16 vCPUs (AMD EPYC), summing to 2.3 min.", "BoltzTraP2, band interpolation and Boltzmann transport, 2 runs (8 atoms, 8 bands): 33 s (507 irreducible k-points) and 46 s (543 irreducible k-points) on 4 vCPUs (AMD EPYC).", "BoltzTraP2, band interpolation and search for valleys (8 atoms, 8 bands, 507 irreducible k-points): 17 s on 4 vCPUs (AMD EPYC).", "Together these used 50 vCPU-minutes."]}}